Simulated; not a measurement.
{"formula": "PbTiO3", "space_group": "P4mm", "property": "a dopant's or impurity's charge states, levels and formation energy", "of": {"defect": "V on Pb's site"}, "series": ["Guests on Pb's site in PbTiO3 (P4mm)", "V on Pb's site in different crystals"], "results": {"r²SCAN": {"method": {"name": "r²SCAN supercell at one k-point, searched from several starting structures in PBEsol, corrected for its size, and set against HSE06's band edges, with the energies of the states that are stable or nearly so from a larger supercell of 115 atoms", "program": "VASP 6.6.1 for the supercells and the alignment of the band edges, and our DFT code for the host's permittivities, gap in HSE06 and competing phases, with our own scripts for the search, the relaxations and the size correction", "known_error": "As it's run here, against 45 measured levels of 3d metals on a site (19 in Si or Ge), this method was 0.21 eV off on average, or 17% of the gap (101% at worst), and mostly too high, where guessing mid-gap is 24% off. Any that it didn't find in the gap (8) count as at its edge. That missed our pass mark, since it often mistook the change from one guest to another. As it's run here, 30 levels of 3d metals were 0.19 eV from measured ones on average, or 22% of their mean depth, and mostly too high. Any that it didn't find in the gap (1) count as at its edge. The tests of the method as it's run here weren't blind: the calculation, and our rules for which values count, were refined after results on those cases had been seen, though nothing was fitted to them. With earlier builds and no larger supercell, a blind test passed our mark on 28 levels of Ti to Cu, nearly all in tetrahedral semiconductors, whose depths were 0.18 eV from measured ones on average (21% of the mean depth), though both in gaps of over 3.5 eV were 0.8 eV too high. Formation energies were checked only for 8 interstitial 3d metals in Si, and were 0.43 eV (16%) from measured ones on average, and mostly too low.", "formation_energies": "They are VASP's, all lowered by 0.14 eV, which is our DFT code's difference from it on single points at a charge of +1, each with its own elements. That is because VASP's PAW files here are lighter. At a charge of +3 the shifted energy still lies about 0.18 eV above our DFT code's."}, "values": {"host_band_gap_in_HSE06_eV": 3.06, "stable_charges": [3, 1, 0], "further_charges_may_be_stable": true, "transition_levels": [{"charges": "+3/+1", "above_valence_band_eV": 1.26, "below_conduction_band_eV": 1.79}, {"charges": "+1/0", "above_valence_band_eV": 2.38, "below_conduction_band_eV": 0.68}], "formation_energy_with_fermi_level_at_valence_band_top_eV": {"+3": -2.75, "+2": -1.35, "+1": -0.22, "0": 2.15}, "formation_energy_with_fermi_level_in_mid_gap_eV": 1.31, "growth_for_these_energies": {"favours_the_defect": "most", "chemical_potentials_from_elements_at_0_K_eV": {"V": -2.75, "Pb": 0.0}, "in_equilibrium_with": ["elemental Pb", "solid Pb₄V₂O₉ from the Materials Project", "solid PbTi₃O₇ from the Materials Project"]}, "unpaired_electrons": {"+3": 0, "+1": 2, "0": 3}, "capture_of_a_carrier": {"charge_before": 3, "captures": "electron", "zero_phonon_line_eV": 1.66, "relaxation_energy_eV": null, "mean_phonon_energy_meV": null, "huang_rhys_factor": null, "classical_barrier_to_nonradiative_capture_eV": null, "emission_peak_if_radiative_eV": null, "emission_width_at_300_K_eV": null}}, "bader_charges": {"method": "Bader's partition of r²SCAN's density in our DFT code, on VASP's structures and spins, in units of e. They are usually much smaller than formal charges.", "by_the_cell's_charge": {"+3": {"guest": 2.27, "atom_that_it_replaces": 1.43, "nearest_neighbours": [{"element": "O", "count": 5, "mean_charge": -1.13, "in_the_perfect_crystal": -1.25}]}, "+1": {"guest": 1.86, "atom_that_it_replaces": 1.43, "nearest_neighbours": [{"element": "O", "count": 4, "mean_charge": -1.26, "in_the_perfect_crystal": -1.27}]}, "0": {"guest": 1.53, "atom_that_it_replaces": 1.43, "nearest_neighbours": [{"element": "O", "count": 4, "mean_charge": -1.3, "in_the_perfect_crystal": -1.27}]}, "−1": {"guest": 1.37, "atom_that_it_replaces": 1.43, "nearest_neighbours": [{"element": "O", "count": 4, "mean_charge": -1.32, "in_the_perfect_crystal": -1.27}]}}}, "second_code": {"method": "Our DFT code repeated the stable states in r²SCAN as single points on VASP's structures and spins, with its own PAW files and its own energies of the elements. It then searched each for a lower electronic state, with the spin free and the atoms held. The structures, the band edges, any change in a larger supercell and any hydrogen-like estimate are taken from the first calculation, so those aren't checked.", "levels_above_valence_band": {"(+3/+1)": {"VASP_eV": 1.26, "dft_eV": 1.35, "difference_as_percent_of_the_gap": 3.0}, "(+1/0)": {"VASP_eV": 2.38, "dft_eV": 2.42, "difference_as_percent_of_the_gap": 1.3}}, "formation_energy_from_the_elements_in_mid_gap": {"VASP_eV": -1.3, "dft_eV": -1.44, "difference_as_percent": -10.8}, "search_by_charge": {"+3": "It found no state more than 0.05 eV lower.", "+1": "It found no state more than 0.05 eV lower.", "0": "It found no state more than 0.05 eV lower.", "−1": "It found no state more than 0.05 eV lower."}}}, "HSE06": {"method": {"name": "HSE06 supercell at one k-point, with the atoms relaxed from where r²SCAN left them after a search in PBEsol, and also from where the other hybrid did, and corrected for its size, with r²SCAN's changes of energy in a larger supercell of 115 atoms", "program": "Our DFT code, after the semilocal runs in VASP 6.6.1, with our own scripts for the search, the relaxations and the size correction", "known_error": "As it's run here, against 45 measured levels of 3d metals on a site (19 in Si or Ge), this method was 0.18 eV off on average, or 16% of the gap (101% at worst), where guessing mid-gap is 24% off. Any that it didn't find in the gap (7) count as at its edge. That missed our pass mark, since it often mistook the change from one guest to another. As it's run here, 30 levels of 3d metals were 0.18 eV from measured ones on average, or 21% of their mean depth. Any that it didn't find in the gap (5) count as at its edge. The tests of the method as it's run here weren't blind: the calculation, and our rules for which values count, were refined after results on those cases had been seen, though nothing was fitted to them."}, "values": {"host_band_gap_eV": 3.12, "stable_charges": [3, 1, 0, -1], "transition_levels": [{"charges": "+3/+1", "above_valence_band_eV": 1.11, "below_conduction_band_eV": 2.01}, {"charges": "+1/0", "above_valence_band_eV": 2.44, "below_conduction_band_eV": 0.68}, {"charges": "0/-1", "above_valence_band_eV": 2.9, "below_conduction_band_eV": 0.21}]}}, "DD-RSH-CAM": {"method": {"name": "DD-RSH-CAM supercell at one k-point, with the atoms relaxed from where r²SCAN left them after a search in PBEsol, and also from where the other hybrid did, and corrected for its size, with r²SCAN's changes of energy in a larger supercell of 115 atoms", "program": "Our DFT code, after the semilocal runs in VASP 6.6.1, with our own scripts for the search, the relaxations and the size correction", "known_error": "As it's run here, against 42 measured levels of 3d metals on a site (19 in Si or Ge), this method was 0.23 eV off on average, or 19% of the gap (89% at worst), where guessing mid-gap is 24% off. Any that it didn't find in the gap (7) count as at its edge. That missed our pass mark, since it often mistook the change from one guest to another. It gave no value for 3 more. As it's run here, 27 levels of 3d metals were 0.44 eV from measured ones on average, or 51% of their mean depth. We count that as a miss. Any that it didn't find in the gap (7) count as at its edge. It gave no value for 3 more, which may be the harder ones. The tests of the method as it's run here weren't blind: the calculation, and our rules for which values count, were refined after results on those cases had been seen, though nothing was fitted to them."}, "values": {"host_band_gap_eV": 3.86, "stable_charges": [3, 1, 0, -1], "transition_levels": [{"charges": "+3/+1", "above_valence_band_eV": 0.92, "below_conduction_band_eV": 2.94}, {"charges": "+1/0", "above_valence_band_eV": 2.65, "below_conduction_band_eV": 1.21}, {"charges": "0/-1", "above_valence_band_eV": 2.99, "below_conduction_band_eV": 0.87}]}}}, "formation_energy_from_the_elements_in_mid_gap": {"about": "The guest comes from its element at 0 K, and any atom that it replaces returns to its own, so no compound limits their chemical potentials. The Fermi level is in the middle of HSE06's gap, and each method has its own lowest charge there. The elements have r²SCAN's structures and magnetic orders in each method, but for weak moments and moves worth under 0.05 eV, and any change that r²SCAN found in a larger supercell is added in each. Unless it's noted otherwise, the r²SCAN and rev-vdW-DF2 values are VASP's, shifted by our DFT code's difference from it on single points in r²SCAN. The HSE06 value comes from the same code and supercells as its levels, with no dispersion forces. The rev-vdW-DF2 value comes from single points in VASP on r²SCAN's structures and spins, at each charge within 0.5 eV of the lowest in r²SCAN. HSE06's and rev-vdW-DF2's formation energies haven't been checked against measurements. HSE06's value rests on elemental V, and a hybrid is poorly suited to a metal with partly filled d bands.", "r²SCAN": {"program": "VASP, shifted towards our DFT code", "charge": 1, "energy_eV": -1.44}, "HSE06": {"program": "our DFT code", "charge": 1, "energy_eV": -2.53, "by_charge_with_fermi_level_at_valence_band_top_eV": {"+3": -6.3, "+1": -4.09, "0": -1.65, "−1": 1.26}}, "rev-vdW-DF2": {"program": "VASP, shifted towards our DFT code", "charge": 1, "energy_eV": -0.66}, "agreement": {"on_the_sign": "they agree", "spread_eV": 1.87, "spread_as_percent_of_the_mean_size": 121}}, "explaining_quantities": {"about": "These are for the first supercell, and the charges that came out stable, except those whose energy is only an estimate. Each functional relaxes from the last one's structure, and stops once it's predicted to gain under 8 meV more (16 in r²SCAN, after its first step), so distances may be a few hundredths of an Å off its own minimum, or still the last one's. One k-point can split bonds that should be equal, by as much as 6% for a soft centre in a narrow gap, and so a splitting of that size doesn't show a real distortion. A guest's move off its site may be false too. Orbitals are Kohn–Sham ones at the supercell's one k-point, which misses the band edges, and count from that functional's own valence-band top with no correction for the cell's charge, so they aren't transition levels. The nearest atoms needn't all be bonded.", "host_band_edges_on_r²SCAN's_structure_with_the_mean_potentials_aligned": {"r²SCAN": {"valence_band_top_eV": 0.0, "conduction_band_bottom_eV": 2.14}, "HSE06": {"valence_band_top_eV": -0.37, "conduction_band_bottom_eV": 2.69}}, "host_static_permittivity_in_r²SCAN_principal_values": [16.8, 52.2, 52.2], "r²SCAN": {"moments_and_shares": "within VASP's atomic spheres", "nearest_atoms_of_the_replaced_atom_Å": {"O": [2.48, 2.49, 2.49, 2.49, 2.8, 2.8, 2.81, 2.81]}, "by_charge": {"+3": {"nearest_atoms_Å": {"O": [1.6, 1.87, 1.88, 1.89, 1.89], "Ti": [3.0, 3.01, 3.03]}, "guest_off_its_site_Å": 0.98, "largest_move_of_a_host_atom_Å": 2.57, "the_cell's_moment_μB": 0, "highest_filled_orbital": {"eV": -0.6, "percent_on_the_guest": 0}, "lowest_empty_orbital": {"eV": 1.4, "percent_on_the_guest": 83}}, "+1": {"nearest_atoms_Å": {"O": [1.95, 1.95, 1.96, 1.96, 3.02, 3.03, 3.03, 3.04]}, "guest_off_its_site_Å": 0.77, "largest_move_of_a_host_atom_Å": 0.14, "the_cell's_moment_μB": 2, "moment_on_the_guest_μB": 1.82, "highest_filled_orbital": {"eV": 0.62, "percent_on_the_guest": 84}, "lowest_empty_orbital": {"eV": 2.13, "percent_on_the_guest": 0}}, "0": {"nearest_atoms_Å": {"O": [2.0, 2.0, 2.07, 2.08], "Ti": [2.98, 2.98, 2.99, 2.99]}, "guest_off_its_site_Å": 0.9, "largest_move_of_a_host_atom_Å": 0.07, "the_cell's_moment_μB": 3, "moment_on_the_guest_μB": 2.41, "highest_filled_orbital": {"eV": 1.76, "percent_on_the_guest": 88}, "lowest_empty_orbital": {"eV": 2.12, "percent_on_the_guest": 1}}, "-1": {"is_settled": false, "nearest_atoms_Å": {"O": [1.98, 1.98, 1.98, 1.98], "Ti": [2.82, 2.82, 2.82, 2.82]}, "guest_off_its_site_Å": 1.49, "largest_move_of_a_host_atom_Å": 0.11, "the_cell's_moment_μB": 4, "moment_on_the_guest_μB": 2.48, "highest_filled_orbital": {"eV": 1.87, "percent_on_the_guest": 75}, "lowest_empty_orbital": {"eV": 2.14, "percent_on_the_guest": 4}}}}, "HSE06": {"moments_and_shares": "Hirshfeld's and Voronoi's, in our DFT code", "nearest_atoms_of_the_replaced_atom_Å": {"O": [2.46, 2.46, 2.46, 2.46, 2.82, 2.82, 2.82, 2.82]}, "by_charge": {"+3": {"nearest_atoms_Å": {"O": [1.55, 1.87, 1.87, 1.88, 1.89], "Ti": [3.01, 3.01, 3.02]}, "guest_off_its_site_Å": 0.97, "largest_move_of_a_host_atom_Å": 2.57, "the_cell's_moment_μB": 0, "highest_filled_orbital": {"eV": -0.65, "percent_on_the_guest": 0}, "lowest_empty_orbital": {"eV": 2.59, "percent_on_the_guest": 72}}, "+1": {"nearest_atoms_Å": {"O": [1.94, 1.94, 1.94, 1.94], "Ti": [3.03, 3.03, 3.03, 3.04]}, "guest_off_its_site_Å": 0.78, "largest_move_of_a_host_atom_Å": 0.13, "the_cell's_moment_μB": 2, "moment_on_the_guest_μB": 1.83, "highest_filled_orbital": {"eV": -0.38, "percent_on_the_guest": 75}, "lowest_empty_orbital": {"eV": 3.15, "percent_on_the_guest": 0}}, "0": {"nearest_atoms_Å": {"O": [1.98, 1.98, 2.06, 2.06], "Ti": [2.97, 2.98, 2.98, 2.98]}, "guest_off_its_site_Å": 0.89, "largest_move_of_a_host_atom_Å": 0.07, "the_cell's_moment_μB": 3, "moment_on_the_guest_μB": 2.58, "highest_filled_orbital": {"eV": 1.39, "percent_on_the_guest": 80}, "lowest_empty_orbital": {"eV": 3.1, "percent_on_the_guest": 1}}, "-1": {"nearest_atoms_Å": {"O": [1.98, 1.99, 2.06, 2.08], "Ti": [2.96, 2.96, 2.96, 2.97]}, "guest_off_its_site_Å": 0.92, "largest_move_of_a_host_atom_Å": 0.15, "the_cell's_moment_μB": 2, "moment_on_the_guest_μB": 2.57, "highest_filled_orbital": {"eV": 2.02, "percent_on_the_guest": 1}, "lowest_empty_orbital": {"eV": 3.29, "percent_on_the_guest": 2}}}}, "DD-RSH-CAM": {"moments_and_shares": "Hirshfeld's and Voronoi's, in our DFT code", "nearest_atoms_of_the_replaced_atom_Å": {"O": [2.45, 2.45, 2.45, 2.45, 2.83, 2.83, 2.83, 2.83]}, "by_charge": {"+3": {"nearest_atoms_Å": {"O": [1.53, 1.85, 1.86, 1.87, 1.87], "Ti": [2.99, 2.99, 3.01]}, "guest_off_its_site_Å": 1.0, "largest_move_of_a_host_atom_Å": 2.59, "the_cell's_moment_μB": 0, "highest_filled_orbital": {"eV": -0.65, "percent_on_the_guest": 0}, "lowest_empty_orbital": {"eV": 3.43, "percent_on_the_guest": 65}}, "+1": {"nearest_atoms_Å": {"O": [1.93, 1.93, 1.94, 1.94], "Ti": [3.02, 3.02, 3.03, 3.03]}, "guest_off_its_site_Å": 0.78, "largest_move_of_a_host_atom_Å": 0.13, "the_cell's_moment_μB": 2, "moment_on_the_guest_μB": 1.85, "highest_filled_orbital": {"eV": -0.61, "percent_on_the_guest": 0}, "lowest_empty_orbital": {"eV": 3.89, "percent_on_the_guest": 0}}, "0": {"nearest_atoms_Å": {"O": [2.01, 2.01, 2.09, 2.09], "Ti": [3.01, 3.02, 3.02, 3.02]}, "guest_off_its_site_Å": 0.76, "largest_move_of_a_host_atom_Å": 0.07, "the_cell's_moment_μB": 3, "moment_on_the_guest_μB": 2.68, "highest_filled_orbital": {"eV": 0.9, "percent_on_the_guest": 79}, "lowest_empty_orbital": {"eV": 3.86, "percent_on_the_guest": 0}}, "-1": {"nearest_atoms_Å": {"O": [2.01, 2.01, 2.07, 2.09], "Ti": [2.99, 2.99, 2.99, 3.0]}, "largest_move_of_a_host_atom_Å": 0.19, "the_cell's_moment_μB": 2, "moment_on_the_guest_μB": 2.67, "highest_filled_orbital": {"eV": 1.18, "percent_on_the_guest": 0}, "lowest_empty_orbital": {"eV": 3.99, "percent_on_the_guest": 1}}}}}, "structure": {"host": {"relaxed_in": "r²SCAN", "relaxed_by": "our DFT code", "cell": {"a": 3.842, "c": 4.483}, "sites": [["Pb", "1a", 0, 0, 0], ["Ti", "1b", 0.5, 0.5, 0.4515], ["O", "1b", 0.5, 0.5, 0.8398], ["O", "2c", 0.5, 0, 0.3487]], "starting_structure": "a measured one from the Crystallography Open Database"}, "defect_in_r²SCAN": {"supercell_vectors_Å": [[7.685, -3.842, 4.483], [3.842, 7.685, -4.483], [-3.842, 7.685, 4.483]], "the_16_nearest_atoms_from_the_guest_by_charge_Å": {"+3": [["O", -0.07, -0.08, -1.59], ["O", -1.77, 0.0, 0.62], ["O", 0.01, -1.77, 0.63], ["O", 0.02, 1.79, 0.59], ["O", 1.8, 0.02, 0.58], ["Ti", -1.96, 2.01, 1.06], ["Ti", 2.03, -1.96, 1.05], ["Ti", -1.95, -1.98, 1.19], ["Ti", 2.02, 2.01, 1.08], ["O", 2.02, -2.0, -1.64], ["O", 2.07, 2.03, -1.57], ["O", -1.98, 2.04, -1.69], ["Pb", -0.06, -0.07, 3.56], ["Pb", -3.84, 0.04, -1.04], ["Pb", 0.0, 3.85, -1.01], ["O", -1.97, 2.02, 2.82]], "+1": [["O", -1.79, 0.0, 0.77], ["O", 0.0, 1.8, 0.77], ["O", 0.01, -1.79, 0.78], ["O", 1.8, 0.0, 0.78], ["O", -1.87, -1.89, -1.42], ["O", -1.88, 1.92, -1.42], ["O", 1.91, -1.89, -1.41], ["O", 1.91, 1.9, -1.41], ["Ti", -1.95, -1.96, 1.27], ["Ti", 1.96, 1.97, 1.25], ["Ti", -1.95, 1.97, 1.26], ["Ti", 1.98, -1.95, 1.26], ["Pb", 0.02, 0.03, 3.75], ["Pb", -3.82, 0.0, -0.81], ["Pb", -0.01, -3.85, -0.8], ["Pb", 3.86, -0.01, -0.81]], "0": [["O", -1.87, 0.0, 0.71], ["O", 1.87, 0.0, 0.72], ["O", 0.0, 1.97, 0.63], ["O", 0.01, -1.97, 0.65], ["Ti", -1.94, -1.97, 1.12], ["Ti", 1.95, 1.98, 1.1], ["Ti", -1.94, 1.97, 1.12], ["Ti", 1.96, -1.96, 1.12], ["O", 1.95, -1.93, -1.54], ["O", 1.95, 1.93, -1.54], ["O", -1.93, -1.96, -1.54], ["O", -1.94, 1.95, -1.54], ["Pb", 0.02, 0.03, 3.62], ["Pb", -3.82, 0.0, -0.92], ["Pb", -0.01, -3.83, -0.92], ["Pb", -0.03, 3.84, -0.93]], "-1, not settled": [["O", -1.98, 0.0, 0.08], ["O", 1.98, 0.0, 0.07], ["O", 0.0, 1.98, 0.08], ["O", 0.0, -1.98, 0.09], ["Ti", 1.96, -1.95, 0.54], ["Ti", 1.96, 1.96, 0.52], ["Ti", -1.95, 1.96, 0.54], ["Ti", -1.96, -1.96, 0.53], ["Pb", 0.01, 0.02, 3.04], ["O", -1.98, -1.99, -2.12], ["O", -1.99, 1.99, -2.13], ["O", 1.99, -1.99, -2.13], ["O", 1.99, 1.99, -2.14], ["O", -1.95, -1.95, 2.3], ["O", 1.96, 1.96, 2.28], ["O", 1.97, -1.93, 2.31]]}}}, "notes": {"on all the methods": ["Charges from +3 to −1 were calculated, in a supercell of 60 atoms whose images lie 9.7 Å apart. There, at one mean-value k-point, away from Γ, VASP relaxed 107 defect structures with PBEsol, and then, with r²SCAN, the best at each charge that the defect held. A relaxation stops, often at its first step in the second functional, once it is predicted to gain under 4 meV more in the first or 8 meV in the second (16 after its first step), and that gain is counted. One that runs out of steps may have up to 50 meV left. The size correction (after Kumagai and Oba) uses a static permittivity of 17 to 52 by axis. Of the structures in PBEsol, 60 began from random distortions, at charges of +3, +2, +1, 0 and −1, and seven of these came to no usable end. Where PBEsol left other forms near the best there, the lowest few were relaxed in r²SCAN too. Last, ten in PBEsol began from the best structure of a nearby charge. That stage, with its finds carried to nearby charges, lowered the first supercell's own state by 1.32 eV at +3 and 0.21 eV at +2. Since the first supercell's size can decide between close structures, three more of them, at charges of +1 and 0, were relaxed in r²SCAN in a larger one too. No clearly lower state came of that.", "Only the nearest neighbours are listed, so longer bonds may be left out.", "Every value leaves out spin–orbit coupling, which in r²SCAN narrows the host's gap by 0.02 eV (1%).", "The host was relaxed with its symmetry kept. On a coarser k-mesh that both codes took, VASP's gap with the supercell's PAW files differs from our DFT code's in HSE06 by −0.065 eV (−2.1%), and in DD-RSH-CAM by −0.062 eV (−1.7%). The conduction-band bottom is set by our DFT code's gap, so depths below it from VASP's cells would change by as much against VASP's own.", "DD-RSH-CAM's share of exact exchange comes from the electronic permittivity in r²SCAN, and wasn't made self-consistent. Fitted to the screening in the random-phase approximation on r²SCAN's bands, its inverse range is 1.40 Å⁻¹.", "The search can still miss a lower structure. In 91 settled defects of a random sample, twelve further random starting structures at each charge that they held lowered the least energy at some Fermi level by over 0.1 eV in 11, in r²SCAN's first supercell. The median of those falls was 0.4 eV (17% of the gap), and the largest 1.9 eV. Counting unstable charges too, 27 of 424 states fell by over 0.1 eV. This record's values include no such further random structures.", "At a charge of +2, the stage with random starts replaced the search's earlier state, for a gain of under 0.5 eV. That earlier state didn't go on to any larger supercell or hybrid, where it could be the lower. ", "To scale any error here, 0.1 eV is 3.3% of this crystal's gap in HSE06. The tests and other runs of ours that the methods' notes cite mostly used earlier builds of the programs."], "on r²SCAN": ["Aligned by the mean electrostatic potential, HSE06's valence-band top lies 0.37 eV below r²SCAN's, and its conduction-band bottom 0.55 eV above r²SCAN's, whose gap is 2.14 eV with the supercell's settings. Unless it is said below, a deep level stays put while those edges move, so its depth changes by that edge's shift.", "With r²SCAN, VASP also relaxed the states that are stable or nearly so in a larger supercell, of 115 atoms whose images lie 12.2 Å apart, and corrected them likewise. That changed their energies by −0.22 eV at +3, −0.15 eV at +2, −0.08 eV at +1, −0.02 eV at 0 and +0.01 eV at −1. The results include those changes, while the structures and the relaxation that follows a capture are the first cell's. Any other charge takes the change of the nearest one that was repeated. Counting from the valence-band top, the first cell alone gave (+3/+1) at 1.20 eV; (+1/0) at 2.31 eV; (0/−1) at 2.83 eV. Not all of that is settled.", "The level (+3/+1) takes more than one electron at once (negative U), and there the charge +2 lies 0.13 eV higher.", "At a charge of +3, it has 5 O at 1.60 to 1.89 Å, where Pb had 8 O at 2.48 to 2.81 Å (of which 3 O are now 3.30 Å away), and lies 1.0 Å off the site, and one O atom has moved 2.6 Å towards the defect's site. At a charge of +1, with two unpaired electrons and 95% of the atoms' spin on one V, it has 4 O at 1.95 Å, where Pb had 8 O at 2.48 to 2.81 Å (of which 4 O are now 3.03 Å away), and lies 0.8 Å off the site. At a charge of 0, with three unpaired electrons and 89% of the atoms' spin on one V, it has 4 O at 2.00 to 2.08 Å, where Pb had 8 O at 2.48 to 2.81 Å (of which 4 O are now 3.15 Å away), and lies 0.9 Å off the site. At a charge of −1, with four unpaired electrons and 71% of the atoms' spin on one V, it has 4 O at 1.98 Å, where Pb had 8 O at 2.48 to 2.81 Å (of which 4 O are now 3.53 Å away), and lies 1.5 Å off the site.", "At a charge of +3 the defect can capture an electron from the conduction-band bottom, which frees 1.66 eV. The atoms then move, by 11.3 amu^½ Å in mass-weighted distance. Any error in HSE06's gap passes into these energies. This capture is at the level (+3/+2), 1.40 eV above the valence-band top and 1.66 eV below the conduction-band bottom. That isn't among the levels above, since the state at a charge of +2 misses being stable by 0.13 eV where it comes nearest. In that state, with one unpaired electron and 91% of the atoms' spin on one V, it has 5 O at 1.83 to 2.00 Å, where Pb had 8 O at 2.48 to 2.81 Å (of which 3 O are now 3.17 to 3.46 Å away), and lies 0.8 Å off the site, and one O atom has moved 1.2 Å towards the defect's site. With the atoms held, the captured electron's level lies near its band as the supercell's own run has that, which needn't be at the edge from which these energies count. So it may be mixed with that band's states, which would weaken the forces, and the relaxation energy, the phonons' energy, the Huang–Rhys factor, the barrier and any emission aren't settled. This isn't the light of a transition within V's own d or f shells, which wasn't calculated. In our tests of an earlier version of this method in GaN, emission peaks were 0.15 to 0.9 eV too low, or 4 to 26% of its gap.", "At a charge of −1 at least one starting structure didn't settle, or moved atoms too far out for this cell, and is left out. Where V has a partly filled d or f shell, its levels are less sure, since r²SCAN misplaces such a shell.", "The energy at a charge of −1 turns on whether one of its orbitals shifts with a band edge from r²SCAN to HSE06, so neither that nor its levels are settled. Whether a charge more negative than 0 is stable isn't known, since that turns on an energy that this method can't give.", "These numbers aren't settled, and are only for information. With the Fermi level at the valence-band top, the formation energy came out at 5.01 eV at a charge of −1. Counted from the valence-band top, the runs put the level (0/−1) at 2.86 eV.", "O₂ is taken as no richer than at 1000 K and 1 bar, and all else is at 0 K. With the Fermi level less than 0.92 eV above the valence-band top its energy is below zero, so it would form until it had pushed the Fermi level back.", "In such a compound of Pb and Ti, HSE06's gap may be too wide as well as too narrow, and the levels' depths err with it. The edges' error also passes into the formation energies of charged states, and of those with a shallow or localised carrier.", "The chemical potentials rest on energies at 0 K in r²SCAN, by our DFT code, of the elements, the host and any competing phases, each relaxed within its symmetry and searched for lower magnetic states in small cells. Those phases were picked from lists of known and predicted crystals by earlier calculations and learned potentials' estimates, so one may have been missed. Unmeasured cells that seem to be only the host with a little of the guest weren't counted."], "on HSE06": ["Our DFT code then relaxed the perfect cell and seven of the defect's structures in HSE06, on the same lattice. The perfect cell's atoms moved by up to 0.04 Å, which gained 0.22 eV, and the defect's structures were given the same moves beforehand. The valence-band top and the gap of 3.12 eV are HSE06's by our DFT code for the crystal's own cell, whose atoms were relaxed likewise, but on a k-mesh and with its symmetry kept. That widened the gap by 0.06 eV.", "At each structure's end our DFT code searched for a lower electronic state, with the net spin free. The atoms were held in that search, so it can miss a state that is lower only once they have moved. For the states that count it found none more than 0.03 eV lower.", "At a charge of −1 the defect was also relaxed from the structure and spin that it has in DD-RSH-CAM, which gave the state that counts, whose gain on relaxing is from there.", "With r²SCAN, VASP also relaxed the states that are stable or nearly so in a larger supercell, of 115 atoms whose images lie 12.2 Å apart, and corrected them likewise. That changed their energies by −0.22 eV at +3, −0.15 eV at +2, −0.08 eV at +1, −0.02 eV at 0 and +0.01 eV at −1. HSE06 wasn't run in that cell, and its energies at those charges are given the same changes. Any other charge takes the change of the nearest one that was repeated.", "As the Fermi level rises through the gap, the defect's charge goes from +3 to +1, then 0, then −1. (+3/+1) lies 1.11 eV above the valence-band top and 2.01 eV below the conduction-band bottom. It takes more than one electron at once (negative U), and there the charge +2 lies 0.23 eV higher. (+1/0) lies 2.44 eV above the valence-band top and 0.68 eV below the conduction-band bottom. (0/−1) lies 2.90 eV above the valence-band top and 0.21 eV below the conduction-band bottom.", "Counting from the valence-band top, the study from r²SCAN's energies, in HSE06's gap of 3.06 eV on r²SCAN's structure, has (+3/+1) at 1.26 eV; (+1/0) at 2.38 eV; (0/−1) at 2.86 eV. Not all of that study's levels are settled.", "At a charge of +3, it has 5 O at 1.55 to 1.89 Å, where Pb had 8 O at 2.45 to 2.83 Å (of which 3 O are now 3.32 to 3.35 Å away), and lies 1.0 Å off the site, and one O atom has moved 2.6 Å towards the defect's site. At a charge of +1, with two unpaired electrons and 92% of the atoms' spin on one V, it has 4 O at 1.94 Å, where Pb had 8 O at 2.45 to 2.83 Å (of which 4 O are now 3.05 Å away), and lies 0.8 Å off the site. At a charge of 0, with three unpaired electrons and 86% of the atoms' spin on one V, it has 4 O at 1.98 to 2.06 Å, where Pb had 8 O at 2.45 to 2.83 Å (of which 4 O are now 3.17 Å away), and lies 0.9 Å off the site. At a charge of −1, with two unpaired electrons and 70% of the atoms' spin on one V, it has 4 O at 1.98 to 2.08 Å, where Pb had 8 O at 2.45 to 2.83 Å (of which 4 O are now 3.15 to 3.20 Å away), and lies 0.9 Å off the site.", "The defect's own relaxation in HSE06 gained 0.37 eV at +3, 0.08 eV at +2, 0.02 eV at +1, 0.01 eV at 0 and 0.03 eV at −1.", "The following capture's numbers are only for information, and aren't settled, since one of its two states isn't counted as stable. At a charge of +3 the defect can capture an electron from the conduction-band bottom, which frees 1.78 eV. The atoms then move, by 11.6 amu^½ Å in mass-weighted distance, and give 0.82 eV to phonons, so the emission peaks at 0.96 eV. Of that relaxation, 0.26 eV is the correction for the cell's size, mostly for the ions' polarisation beyond it. The motion and its forces are only those within the cell. By the forces that set off that motion, the phonons' mean energy is 88 meV, and so the Huang–Rhys factor is 9.4. That makes the band 0.63 eV wide at half its height in the cold, and 0.65 eV at 300 K. The two states' parabolas cross 0.28 eV up, which is the classical barrier to capture without light. Any error in HSE06's gap passes into these energies. This capture is at the level (+3/+2), 1.34 eV above the valence-band top and 1.78 eV below the conduction-band bottom. That isn't among the levels above, since the state at a charge of +2 misses being stable by 0.23 eV where it comes nearest. In that state, with one unpaired electron and 91% of the atoms' spin on one V, it has 5 O at 1.83 to 1.99 Å, where Pb had 8 O at 2.45 to 2.83 Å (of which 3 O are now 3.19 to 3.46 Å away), and lies 0.8 Å off the site, and one O atom has moved 1.2 Å towards the defect's site.", "At a charge of −1 at least one starting structure didn't settle, or moved atoms too far out for this cell, and is left out. Where V has a partly filled d or f shell, its levels are less sure, since its starting structures and spins come from semilocal functionals, and a hybrid too can misplace such a shell.", "In such a compound of Pb and Ti, HSE06's gap may be too wide as well as too narrow, and the levels' depths err with it."], "on DD-RSH-CAM": ["Our DFT code then relaxed the perfect cell and seven of the defect's structures in DD-RSH-CAM, on the same lattice. The perfect cell's atoms moved by up to 0.05 Å, which gained 0.43 eV, and the defect's structures were given the same moves beforehand. The valence-band top and the gap of 3.86 eV are DD-RSH-CAM's by our DFT code for the crystal's own cell, whose atoms were relaxed likewise, but on a k-mesh and with its symmetry kept. That widened the gap by 0.10 eV. DD-RSH-CAM's share of exact exchange falls from 100% at short range to 17% at long range, which is the inverse of the crystal's electronic permittivity, and is half way between at 0.3 Å. Where a band edge is made of d levels whose shell isn't full, DD-RSH-CAM's gap can be far too wide: by 1 to 3 eV in the monoxides from MnO to NiO (Liu et al., 2020, J. Phys.: Condens. Matter 32, 015502). In our tests it is 0.7 eV too wide in TiO₂, whose shell is empty, and in LiCoO₂, whose cobalt has no moment, it is 6.5 eV where HSE06 gives 4.2.", "At each structure's end our DFT code searched for a lower electronic state, with the net spin free. The atoms were held in that search, so it can miss a state that is lower only once they have moved. At a charge of −1 the state that counts is that search's, with two unpaired electrons, and lies 0.94 eV below the state with four unpaired electrons from which the search began, which is part of its gain on relaxing.", "At a charge of −1 the defect was also relaxed from the structure and spin that it has in HSE06, which gave no clearly lower state that it holds tightly.", "With r²SCAN, VASP also relaxed the states that are stable or nearly so in a larger supercell, of 115 atoms whose images lie 12.2 Å apart, and corrected them likewise. That changed their energies by −0.22 eV at +3, −0.15 eV at +2, −0.08 eV at +1, −0.02 eV at 0 and +0.01 eV at −1. DD-RSH-CAM wasn't run in that cell, and its energies at those charges are given the same changes. Any other charge takes the change of the nearest one that was repeated.", "As the Fermi level rises through the gap, the defect's charge goes from +3 to +1, then 0, then −1. (+3/+1) lies 0.92 eV above the valence-band top and 2.94 eV below the conduction-band bottom. It takes more than one electron at once (negative U), and there the charge +2 lies 0.32 eV higher. (+1/0) lies 2.65 eV above the valence-band top and 1.21 eV below the conduction-band bottom. (0/−1) lies 2.99 eV above the valence-band top and 0.87 eV below the conduction-band bottom.", "Counting from the valence-band top, the study from r²SCAN's energies, in HSE06's gap of 3.1 eV, has (+3/+1) at 1.26 eV; (+1/0) at 2.38 eV; (0/−1) at 2.86 eV. That puts (+3/+1) 1.79 eV, (+1/0) 0.68 eV and (0/−1) 0.20 eV below HSE06's conduction-band bottom. Not all of that study's levels are settled.", "At a charge of +3, it has 5 O at 1.53 to 1.87 Å, where Pb had 8 O at 2.44 to 2.84 Å (of which 3 O are now 3.36 to 3.39 Å away), and lies 1.0 Å off the site, and one O atom has moved 2.6 Å towards the defect's site. At a charge of +1, with two unpaired electrons and 93% of the atoms' spin on one V, it has 4 O at 1.93 Å, where Pb had 8 O at 2.44 to 2.84 Å (of which 4 O are now 3.07 Å away), and lies 0.8 Å off the site. At a charge of 0, with three unpaired electrons and 89% of the atoms' spin on one V, it has 4 O at 2.01 to 2.09 Å, where Pb had 8 O at 2.44 to 2.84 Å (of which 4 O are now 3.13 Å away), and lies 0.8 Å off the site. At a charge of −1, with two unpaired electrons and 70% of the atoms' spin on one V, it has 4 O at 2.01 to 2.09 Å, where Pb had 8 O at 2.44 to 2.84 Å (of which 4 O are now 3.12 to 3.18 Å away), and lies 0.8 Å off the site.", "The defect's own relaxation in DD-RSH-CAM gained 0.71 eV at +3, 0.15 eV at +2, 0.02 eV at +1, 0.04 eV at 0 and 1.04 eV at −1.", "The following capture's numbers are only for information, and aren't settled, since one of its two states isn't counted as stable. At a charge of +3 the defect can capture an electron from the conduction-band bottom, which frees 2.62 eV. The atoms then move, by 12.3 amu^½ Å in mass-weighted distance, and give 0.83 eV to phonons, so the emission peaks at 1.79 eV. Of that relaxation, 0.28 eV is the correction for the cell's size, mostly for the ions' polarisation beyond it. The motion and its forces are only those within the cell. By the forces that set off that motion, the phonons' mean energy is 97 meV, and so the Huang–Rhys factor is 8.6. That makes the band 0.67 eV wide at half its height in the cold, and 0.68 eV at 300 K. The two states' parabolas cross 0.96 eV up, which is the classical barrier to capture without light. Any error in DD-RSH-CAM's gap passes into these energies. This capture is at the level (+3/+2), 1.24 eV above the valence-band top and 2.62 eV below the conduction-band bottom. That isn't among the levels above, since the state at a charge of +2 misses being stable by 0.32 eV where it comes nearest. In that state, with one unpaired electron and 91% of the atoms' spin on one V, it has 5 O at 1.82 to 1.98 Å, where Pb had 8 O at 2.44 to 2.84 Å (of which 3 O are now 3.20 to 3.45 Å away), and lies 0.8 Å off the site, and one O atom has moved 1.2 Å towards the defect's site.", "At a charge of −1 at least one starting structure didn't settle, or moved atoms too far out for this cell, and is left out. Where V has a partly filled d or f shell, its levels are less sure, since its starting structures and spins come from semilocal functionals, and a hybrid too can misplace such a shell."]}, "run_times": ["HSE06 single point, with a search for lower states, in our DFT code, 2 runs (60 atoms): 313 to 396 s each on 8 vCPUs (AMD EPYC).", "HSE06 relaxation, with a search for lower states, in our DFT code, 8 runs (60 atoms): 192 to 6,855 s each on 8 vCPUs (AMD EPYC, Intel Xeon).", "HSE06 band edges of the host in our DFT code (5 atoms): 8 s on 16 vCPUs (AMD EPYC).", "HSE06 relaxation of the host's own cell in our DFT code (5 atoms): 46 s on 8 vCPUs (Intel Xeon).", "HSE06 band edges of the host in our DFT code (5 atoms): 23 s on 8 vCPUs (Intel Xeon).", "DD-RSH-CAM single point, with a search for lower states, in our DFT code, 2 runs (60 atoms): 392 to 433 s each on 8 vCPUs (AMD EPYC).", "DD-RSH-CAM relaxation, with a search for lower states, in our DFT code, 8 runs (60 atoms): 430 to 17,579 s each on 8 vCPUs (AMD EPYC, Intel Xeon).", "DD-RSH-CAM band edges of the host in our DFT code (5 atoms): 13 s on 16 vCPUs (AMD EPYC).", "DD-RSH-CAM relaxation of the host's own cell in our DFT code (5 atoms): 74 s on 8 vCPUs (Intel Xeon).", "DD-RSH-CAM band edges of the host in our DFT code (5 atoms): 29 s on 8 vCPUs (AMD EPYC).", "HSE06 single point of a reference in our DFT code, 2 runs (1 atoms): 18 to 21 s each on 8 vCPUs (AMD EPYC).", "r²SCAN single point, with a search for lower states, in our DFT code, 5 runs (60 atoms): 57 to 143 s each on 8 vCPUs (AMD EPYC, Intel Xeon).", "r²SCAN single point of a reference in our DFT code, 2 runs (1 atoms): 3 to 4 s each on 8 vCPUs (AMD EPYC)."]}